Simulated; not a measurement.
{"title": "On amorphous SiO₂ with 4.1 F per nm², AlCl₃ hands one Cl to one Si atom, and leaves with one of the surface's halogen atoms", "sort": "barrier of a ligand exchange", "process": "A model of a step in thermal atomic layer etching. Materials and reagents are varied systematically, so this pair needn't be a known or workable etch.", "equation": "F* + AlCl₃ → Cl* + AlFCl₂", "notation": "A star marks what is bound to the surface. Each gas is the one written molecule, though some would condense or form dimers, as those of Al and Ga do strongly.", "surface": "amorphous SiO₂ with 4.1 F per nm². The reacting atom is one of the top Si atoms, chosen for its bonds to F. It starts with 3 O and 1 F as neighbours, of which 1 F is terminal. Only paths that hand the ligand to that atom were searched.", "series": [{"series": "On fluorides and fluorinated surfaces, AlCl₃ hands one Cl to a metal atom, and leaves with one of the surface's halogen atoms", "what_changes": "the surface", "here": "amorphous SiO₂ with 4.1 F per nm²"}, {"series": "On amorphous SiO₂ with 4.1 F per nm², a reagent hands one Cl to one Si atom, and leaves with one of the surface's halogen atoms", "what_changes": "the reagent", "here": "AlCl₃"}, {"series": "On amorphous SiO₂ with 4.1 F per nm², MCl₃ hands one Cl to one Si atom, and leaves with one of the surface's halogen atoms", "what_changes": "the central atom M", "here": "Al"}, {"series": "On amorphous SiO₂ with 4.1 F per nm², a compound of Al hands one Cl to one Si atom, and leaves with one of the surface's halogen atoms", "what_changes": "the ligands that stay", "here": "AlCl₃"}, {"series": "On amorphous SiO₂ with 4.1 F per nm², AlL₃ hands one L to one Si atom, and leaves with one of the surface's halogen atoms", "what_changes": "the ligand L", "here": "Cl"}], "method": {"slab": "The slab was cut from a glass that the learned potential PET-MAD-S 1.6 quenched from the melt, and that r²SCAN+rVV10 relaxed to zero stress. Its lower part is held, and the cut bonds there are capped with H or OH. That potential chose which silanols to condense, and annealed the top, and r²SCAN+rVV10 then chose among several forms. F took the place of every silanol's OH, and one Si bears two. A search with that potential then led to a lower form of its top, which DFT confirmed and relaxed. For this record DFT relaxed all but the 43 held atoms of the slab's 95 (Si₂₉H₆O₅₄F₆), in a periodic cell of 12.05 by 12.04 Å at 91° (1.45 nm²) that is 27.5 Å high.", "dft": "Plane-wave PAW DFT, with a cutoff of 570 eV (around which the plane waves fade out), the Γ point alone, Gaussian smearing of 0.02 eV and a dipole correction. Each gas is one molecule in a box, at the same cutoff. Structures were converged on r²SCAN+rVV10's own forces, to 0.03 eV/Å unless a doubt says otherwise, by our optimiser, in which a learned potential only chooses the next point. Each energy is then a single point with a search for lower electronic states, magnetic ones included. The values in HSE06-D3(BJ), rev-vdW-DF2, RPBE and ωB97M-V are such single points on r²SCAN+rVV10's structures, and not those methods' own minima or saddles. RPBE has no dispersion term, so can put a state that dispersion binds, as it does a large adsorbed molecule, far too high.", "search": "Paths were searched with the potential PET-MAD (PET-MAD-S 1.6, learned from r²SCAN without spin), with D3(BJ) added. From 3 choices of reacting atoms it relaxed 224 poses with the bonds half made, tried to climb from 38 of them to saddles, and drove the bonds from 20 other starts, and found 23 paths, repeats included. 2 of the lowest paths were then tried in DFT. The record gives one that runs downhill from the gas if there is one, and otherwise the lowest, preferring those without side reactions. Each saddle has a negative curvature in DFT, and was followed down on both sides. A lower path, or another reaction altogether, may exist. Any barrier between the gas and the path's start wasn't searched for in DFT. Where a path's products lie above its saddle, it was ranked mostly by their energy in the potential. The potential also searched for deeper bound states, from about 30 starts in which the ligand had already passed. In r²SCAN+rVV10, none had a rise to the products over 0.1 eV above the path's largest.", "clusters": "A value “on a cluster” is the slab's in ωB97M-V, plus the named method's less ωB97M-V's on H6AlCl3F2O3Si2, which is cut from each structure around the reacting atoms, with H on its 6 cut bonds. A gas is its own cluster. Those runs are the DFT code's, all-electron and scalar-relativistic, with the functionals in x2c-TZVPPall with added diffuse functions, and with no counterpoise correction. CCSD(T) is on restricted Hartree–Fock orbitals, with a frozen core and frozen natural orbitals, in x2c-TZVPPall, and MP2 adds the step to x2c-QZVPPall with diffuse functions, without extrapolating. Whatever the cluster leaves out, such as most of a molecule's binding by dispersion, stays the hybrid's. As a test of the cut, the change from r²SCAN+rVV10 to ωB97M-V in the barrier differs by 0.03 eV between cluster and slab, or 3% of that value.", "zero_point_terms": "They are harmonic, from the vibrations of 9 atoms at and around the reacting bonds, with all the others held.", "warnings": "The optimiser's points go through the program's interface for dynamics, which can warn of a trajectory's energy whenever the search jumps to an unrelated structure. A real change of electronic state at a given structure shows against its single point, and is then listed as a doubt."}, "known_errors": ["This sort missed our check against the temperatures at which chlorosilanes begin to exchange Cl for F on fluoride powders, which tests only an order. Over 14 cases, the path's highest point over the free reagent in r²SCAN+rVV10 put 16 of 22 like pairs (73%) in the measured order, where the mark was 75% and chance gives 50%. No other reagent or sort of surface was tested. Si(CH₃)₄, which doesn't react, lay above SiCl₄ on 5 of the 5 fluorides that have both values, where the mark was 5 of 6. No single step's measured barrier was found.", "A search with twice the effort and another seed led DFT to a highest saddle or a product over 0.1 eV lower in 8 of 28 repeated cases (by up to 1.19 eV), and to another sort of outcome in 3. On bare oxides alone, it found a lower one in 4 of 7. A finer k-mesh changed 14 cases' energies by 0.003 eV on average (0.4% of their mean size), and by at most 0.01.", "Molecules and crystals passed our check of the changes between like cases, against measured or tabulated enthalpies, which include the vibrations that these energies lack. r²SCAN+rVV10's mean errors, with their shares of the enthalpies' mean size, were 0.17 eV (5%) for 19 sublimations of halides, 0.10 eV (9%) for 13 gaseous dimers and adducts, 0.31 eV (33%) for 9 gas reactions that each exchange two to four F for Cl (half of it from InF₃ alone) and 0.33 eV (35%) for 4 reactions that form gaseous acetylacetonates. In the first two groups its values mostly lie above the enthalpies. On r²SCAN+rVV10's structures the four shares were 4, 8, 50 and 52% in HSE06-D3(BJ); 11, 10, 39 and 46% in rev-vdW-DF2; 43, 42, 41 and 53% in RPBE; 4, 5, 35 and 24% in ωB97M-V.", "Energies are electronic ones, extrapolated to no smearing, with no zero-point, thermal or entropy terms and no spin–orbit coupling. They hold for this slab and coverage, and the slab's size wasn't varied for this case."], "reacting_bonds": {"site_and_mechanism": "Al goes to a terminal F of the same Si atom", "bonds_to_form": ["Cl99–Si75", "Al96–F90"], "bonds_to_break": ["Al96–Cl99"], "bonds_free_to_break_or_stay": ["F90–Si75"]}, "outcome": "Two saddles were found on the path. The step's largest rise is from the path's start to the products apart.", "values": [{"quantity": "barrier", "definition": "The energy of saddle 1 less that of the path's start. It's the path's largest rise from a minimum to a later saddle.", "eV": {"r²SCAN+rVV10": 1.06, "CCSD(T) on a cluster": 1.18, "HSE06-D3(BJ)": 1.11, "rev-vdW-DF2": 0.99, "RPBE": 0.78, "ωB97M-V": 1.1}, "agreement": "The slab's 4 methods with dispersion span 0.12 eV, or 11% of r²SCAN+rVV10's value.", "zero_point_term_to_add_eV": {"r²SCAN+rVV10": -0.01}}, {"quantity": "saddle's energy from the gas", "definition": "The energy of saddle 1 less that of the reactants apart. It's negative where the saddle lies below the gas's level.", "eV": {"r²SCAN+rVV10": 0.17, "CCSD(T) on a cluster": 0.33, "HSE06-D3(BJ)": 0.17, "rev-vdW-DF2": 0.28, "RPBE": 0.81, "ωB97M-V": 0.2}, "agreement": "The slab's 4 methods with dispersion agree on the sign, and span 0.11 eV, or 65% of r²SCAN+rVV10's value. RPBE, without dispersion, has the same sign as r²SCAN+rVV10.", "zero_point_term_to_add_eV": {"r²SCAN+rVV10": 0.01}}, {"quantity": "reverse barrier", "definition": "The energy of saddle 1 less that of the path's end. It's the largest such rise on the way back from the path's end.", "eV": {"r²SCAN+rVV10": 0.81, "CCSD(T) on a cluster": 0.92, "HSE06-D3(BJ)": 0.85, "rev-vdW-DF2": 0.78, "RPBE": 0.55, "ωB97M-V": 0.85}, "agreement": "The slab's 4 methods with dispersion span 0.07 eV, or 9% of r²SCAN+rVV10's value.", "zero_point_term_to_add_eV": {"r²SCAN+rVV10": 0.0}}, {"quantity": "largest rise", "definition": "Each method's own largest rise from one state to a later one, between the reactants and the products, among the states that it calculated. In r²SCAN+rVV10 it's from the path's start to the products apart.", "eV": {"r²SCAN+rVV10": 1.23, "CCSD(T) on a cluster": 1.19, "HSE06-D3(BJ)": 1.25, "rev-vdW-DF2": 0.99, "RPBE": 0.81, "ωB97M-V": 1.22}, "agreement": "The slab's 4 methods with dispersion span 0.26 eV, or 21% of r²SCAN+rVV10's value.", "zero_point_term_to_add_eV": {"r²SCAN+rVV10": -0.03}}, {"quantity": "adsorption energy", "definition": "The energy of the path's start less that of the reactants apart. It's negative where the gas binds. That state is a chemically bound adduct, with Al96–F90 formed. Only places near the reacting sites were searched.", "eV": {"r²SCAN+rVV10": -0.89, "CCSD(T) on a cluster": -0.85, "HSE06-D3(BJ)": -0.94, "rev-vdW-DF2": -0.71, "RPBE": 0.03, "ωB97M-V": -0.9}, "agreement": "The slab's 4 methods with dispersion agree on the sign, and span 0.23 eV, or 26% of r²SCAN+rVV10's value.", "zero_point_term_to_add_eV": {"r²SCAN+rVV10": 0.02}}, {"quantity": "reaction energy", "definition": "The energy of the products apart less that of the reactants apart. It's negative where the step releases energy. The surface after was relaxed from this path's end, and may not be in its lowest form.", "eV": {"r²SCAN+rVV10": 0.34, "CCSD(T) on a cluster": 0.34, "HSE06-D3(BJ)": 0.31, "rev-vdW-DF2": 0.28, "RPBE": 0.3, "ωB97M-V": 0.32}, "agreement": "The slab's 4 methods with dispersion agree on the sign, and span 0.06 eV, or 18% of r²SCAN+rVV10's value. RPBE, without dispersion, has the same sign as r²SCAN+rVV10.", "zero_point_term_to_add_eV": {"r²SCAN+rVV10": -0.01}}, {"quantity": "reaction energy before anything leaves", "definition": "The energy of the path's end less that of the reactants apart.", "eV": {"r²SCAN+rVV10": -0.64, "CCSD(T) on a cluster": -0.59, "HSE06-D3(BJ)": -0.67, "rev-vdW-DF2": -0.51, "RPBE": 0.26, "ωB97M-V": -0.65}, "agreement": "The slab's 4 methods with dispersion agree on the sign, and span 0.16 eV, or 25% of r²SCAN+rVV10's value. RPBE, without dispersion, has the opposite sign to r²SCAN+rVV10.", "zero_point_term_to_add_eV": {"r²SCAN+rVV10": 0.01}}, {"quantity": "desorption energy of what leaves", "definition": "The energy of the products apart less that of the path's end. It includes the surface's relaxation afterwards, and no barrier to it was searched for.", "eV": {"r²SCAN+rVV10": 0.99, "CCSD(T) on a cluster": 0.94, "HSE06-D3(BJ)": 0.99, "rev-vdW-DF2": 0.79, "RPBE": 0.05, "ωB97M-V": 0.97}, "agreement": "The slab's 4 methods with dispersion agree on the sign, and span 0.20 eV, or 20% of r²SCAN+rVV10's value. RPBE, without dispersion, has the same sign as r²SCAN+rVV10.", "zero_point_term_to_add_eV": {"r²SCAN+rVV10": -0.03}}], "rate_constants": {"about": "log₁₀ of rates in s⁻¹ over one saddle at one site, by harmonic transition-state theory. Each takes its method's energies, and r²SCAN+rVV10's quantum vibrations of the atoms that the zero-point terms cover, with those under 50 cm⁻¹ raised to that. The spread is that of the methods with dispersion. It isn't the whole error, since tunnelling, other paths, anharmonic motion and the other atoms' entropy are left out. None is given where a barrier is too low for the theory, or from a molecule that the method binds by under 3kT. They haven't been checked against measurements, and aren't rates of growth or etching.", "tables": [{"of": "From the gas over saddle 1. It's for a free site and an ideal gas at 1 Torr, and holds while adsorbed molecules mostly desorb again. None is given where they would mostly fill the site. The products lie above this saddle, so the whole step can be far slower.", "rates": [{"celsius": 150, "log10_per_second": {"r²SCAN+rVV10": -2.0, "CCSD(T) on a cluster": -3.9, "HSE06-D3(BJ)": -2.1, "rev-vdW-DF2": -3.3, "RPBE": -9.6, "ωB97M-V": -2.4}, "spread_in_decades": 1.9}, {"celsius": 250, "log10_per_second": {"r²SCAN+rVV10": -1.4, "CCSD(T) on a cluster": -3.0, "HSE06-D3(BJ)": -1.5, "rev-vdW-DF2": -2.5, "RPBE": -7.6, "ωB97M-V": -1.8}, "spread_in_decades": 1.6}, {"celsius": 350, "log10_per_second": {"r²SCAN+rVV10": -1.1, "CCSD(T) on a cluster": -2.4, "HSE06-D3(BJ)": -1.1, "rev-vdW-DF2": -1.9, "RPBE": -6.2, "ωB97M-V": -1.3}, "spread_in_decades": 1.3}]}, {"of": "From the path's start over saddle 1. The molecule can desorb instead, so this doesn't rank gases by how readily they react. The products lie above this saddle, so the whole step can be far slower.", "rates": [{"celsius": 150, "log10_per_second": {"r²SCAN+rVV10": -0.3, "CCSD(T) on a cluster": -1.7, "HSE06-D3(BJ)": -1.0, "rev-vdW-DF2": 0.5, "RPBE": null, "ωB97M-V": -0.8}, "spread_in_decades": 2.2}, {"celsius": 250, "log10_per_second": {"r²SCAN+rVV10": 2.1, "CCSD(T) on a cluster": 0.9, "HSE06-D3(BJ)": 1.6, "rev-vdW-DF2": 2.7, "RPBE": null, "ωB97M-V": 1.7}, "spread_in_decades": 1.8}, {"celsius": 350, "log10_per_second": {"r²SCAN+rVV10": 3.7, "CCSD(T) on a cluster": 2.7, "HSE06-D3(BJ)": 3.3, "rev-vdW-DF2": 4.2, "RPBE": null, "ωB97M-V": 3.4}, "spread_in_decades": 1.5}]}, {"of": "Backwards from the path's end over saddle 1. The molecule can desorb instead, so this doesn't rank gases by how readily they react.", "rates": [{"celsius": 150, "log10_per_second": {"r²SCAN+rVV10": 2.4, "CCSD(T) on a cluster": 1.1, "HSE06-D3(BJ)": 2.0, "rev-vdW-DF2": 2.8, "RPBE": null, "ωB97M-V": 2.0}, "spread_in_decades": 1.7}, {"celsius": 250, "log10_per_second": {"r²SCAN+rVV10": 4.3, "CCSD(T) on a cluster": 3.2, "HSE06-D3(BJ)": 3.9, "rev-vdW-DF2": 4.5, "RPBE": null, "ωB97M-V": 3.9}, "spread_in_decades": 1.3}, {"celsius": 350, "log10_per_second": {"r²SCAN+rVV10": 5.5, "CCSD(T) on a cluster": 4.6, "HSE06-D3(BJ)": 5.2, "rev-vdW-DF2": 5.7, "RPBE": null, "ωB97M-V": 5.2}, "spread_in_decades": 1.1}]}]}, "notes": ["The bond Al96–F90 is already made at the path's start, so the reagent is chemically bound there, and any barrier to that bond's forming is unknown."], "states": {"about": "All of these are r²SCAN+rVV10's, unless a key names another method. An atom's number is its place in the cell, and a bonded neighbour is any atom within about 1.3 times the sum of the covalent radii, which at a saddle can be a mere contact. Energies count from the surface before the step, with any arriving gas far away. An imaginary wavenumber is from DFT's curvature along a direction that the optimiser's model gave, so its size is a lower limit. A slab's gap and edges are those of the whole thin slab at its k-points, surface states and underside included, so they aren't the material's own. Where a molecule has no bound empty level, its LUMO is a state of its box. The dipole is the whole cell's, and is positive where its positive end is on top.", "in_order": [{"state": "the surface before the step", "is": "a minimum", "lengths_Å": {"F90–Si75": 1.56}, "bonded_neighbours_Å": {"Si75": "F90 1.56, O89 1.61, O80 1.61, O73 1.61", "F90": "Si75 1.56"}, "bader_charges_e": {"Si75": 3.37, "F90": -0.85}, "gap_eV": {"r²SCAN+rVV10": 6.57, "HSE06-D3(BJ)": 7.71}, "band_edges_from_the_vacuum_eV": {"r²SCAN+rVV10": {"highest_filled": -9.01, "lowest_empty": -2.44}, "HSE06-D3(BJ)": {"highest_filled": -9.99, "lowest_empty": -2.28}}, "dipole_e_Å": -1.03}, {"state": "the arriving gas", "is": "a molecule of AlCl₃", "lengths_Å": {"Al96–Cl99": 2.07}, "bonded_neighbours_Å": {"Al96": "Cl98 2.07, Cl99 2.07, Cl97 2.07", "Cl99": "Al96 2.07"}, "bader_charges_e": {"Al96": 2.44, "Cl99": -0.81}, "homo_lumo_gap_eV": {"r²SCAN+rVV10": 6.51, "HSE06-D3(BJ)": 7.14}}, {"state": "the path's start", "is": "a minimum", "energy_eV": -0.89, "lengths_Å": {"Cl99–Si75": 4.69, "Al96–F90": 1.97, "Al96–Cl99": 2.08, "F90–Si75": 1.64}, "bonded_neighbours_Å": {"Si75": "O89 1.59, O73 1.59, O80 1.60, F90 1.64", "F90": "Si75 1.64, Al96 1.97", "Al96": "F90 1.97, Cl99 2.08, Cl97 2.09, Cl98 2.12", "Cl99": "Al96 2.08"}, "bader_charges_e": {"Si75": 3.37, "F90": -0.91, "Al96": 2.49, "Cl99": -0.81, "sum over the atoms from the gas": 0.04}, "gap_eV": {"r²SCAN+rVV10": 5.53, "HSE06-D3(BJ)": 6.36}, "dipole_e_Å": -1.13}, {"state": "saddle 1", "is": "a saddle", "energy_eV": 0.17, "lengths_Å": {"Cl99–Si75": 2.46, "Al96–F90": 1.81, "Al96–Cl99": 2.2, "F90–Si75": 1.8}, "angles_deg": {"Al96–Cl99–Si75": 84, "F90–Si75–Cl99": 75, "Cl99–Al96–F90": 82, "Si75–F90–Al96": 119}, "imaginary_wavenumber_per_cm": 65, "bonded_neighbours_Å": {"Si75": "O73 1.61, O89 1.62, O80 1.63, F90 1.80, Cl99 2.46", "F90": "Si75 1.80, Al96 1.81", "Al96": "F90 1.81, Cl98 2.07, Cl97 2.08, Cl99 2.20", "Cl99": "Al96 2.20, Si75 2.46"}, "bader_charges_e": {"Si75": 3.32, "F90": -0.91, "Al96": 2.5, "Cl99": -0.77}, "gap_eV": {"r²SCAN+rVV10": 5.83, "HSE06-D3(BJ)": 6.69}, "dipole_e_Å": -1.02}, {"state": "intermediate 1", "is": "a minimum", "energy_eV": -0.56, "lengths_Å": {"Cl99–Si75": 2.09, "Al96–F90": 1.66, "Al96–Cl99": 2.47, "F90–Si75": 3.0}}, {"state": "saddle 2", "is": "a saddle", "energy_eV": -0.37, "lengths_Å": {"Cl99–Si75": 2.04, "Al96–F90": 1.65, "Al96–Cl99": 2.93, "F90–Si75": 3.9}, "angles_deg": {"Al96–Cl99–Si75": 113, "F90–Si75–Cl99": 61, "Cl99–Al96–F90": 92, "Si75–F90–Al96": 88}, "imaginary_wavenumber_per_cm": 85, "bonded_neighbours_Å": {"Si75": "O89 1.60, O73 1.61, O80 1.61, Cl99 2.04", "F90": "Al96 1.65", "Al96": "F90 1.65, Cl98 2.07, Cl97 2.08", "Cl99": "Si75 2.04"}, "bader_charges_e": {"Si75": 3.3, "F90": -0.88, "Al96": 2.51, "Cl99": -0.78}, "gap_eV": {"r²SCAN+rVV10": 5.85, "HSE06-D3(BJ)": 6.72}, "dipole_e_Å": -1.06}, {"state": "the path's end", "is": "a minimum", "energy_eV": -0.64, "lengths_Å": {"Cl99–Si75": 2.01, "Al96–F90": 1.65, "Al96–Cl99": 4.25, "F90–Si75": 6.27}, "bonded_neighbours_Å": {"Si75": "O89 1.61, O80 1.62, O73 1.62, Cl99 2.01", "F90": "Al96 1.65", "Al96": "F90 1.65, F94 1.97, Cl98 2.08, Cl97 2.11", "Cl99": "Si75 2.01"}, "bader_charges_e": {"Si75": 3.3, "F90": -0.88, "Al96": 2.54, "Cl99": -0.77}, "gap_eV": {"r²SCAN+rVV10": 5.64, "HSE06-D3(BJ)": 6.49}, "dipole_e_Å": -1.15, "other_bonds_since_the_reactants": "F94–Al96 formed"}, {"state": "the surface after the step", "is": "a minimum", "lengths_Å": {"Cl99–Si75": 2.01}, "bonded_neighbours_Å": {"Si75": "O89 1.61, O80 1.62, O73 1.62, Cl99 2.01", "Cl99": "Si75 2.01"}, "bader_charges_e": {"Si75": 3.3, "Cl99": -0.77}, "gap_eV": {"r²SCAN+rVV10": 6.57, "HSE06-D3(BJ)": 7.49}, "band_edges_from_the_vacuum_eV": {"r²SCAN+rVV10": {"highest_filled": -8.92, "lowest_empty": -2.36}, "HSE06-D3(BJ)": {"highest_filled": -9.68, "lowest_empty": -2.19}}, "dipole_e_Å": -0.96}, {"state": "the leaving gas", "is": "a molecule of AlCl₂F", "lengths_Å": {"Al96–F90": 1.63}, "bonded_neighbours_Å": {"F90": "Al96 1.63", "Al96": "F90 1.63, Cl97 2.06, Cl98 2.06"}, "bader_charges_e": {"F90": -0.87, "Al96": 2.5}, "homo_lumo_gap_eV": {"r²SCAN+rVV10": 6.72, "HSE06-D3(BJ)": 7.36}}]}, "structures": {"about": "Positions in Å of the reacting groups and the atoms that hold them, with the vacuum along +z. The minima and saddles are r²SCAN+rVV10's. The slab is periodic in its plane, so two bonded atoms may be printed a cell apart.", "the path's start": "O73 2.83 8.59 15.18; Si75 1.73 7.47 15.44; O80 0.36 8.07 16.00; O89 1.43 6.46 14.25; F90 2.35 6.48 16.60; F94 6.79 2.74 16.00; Al96 3.36 4.80 16.36; Cl97 1.79 3.47 15.95; Cl98 4.51 5.36 14.68; Cl99 4.32 4.71 18.20", "saddle 1": "O73 2.79 8.63 15.16; Si75 1.84 7.39 15.54; O80 0.38 8.00 15.94; O89 1.43 6.44 14.30; F90 3.17 6.22 15.86; F94 6.81 2.73 15.99; Al96 3.57 5.78 17.58; Cl97 2.91 3.83 17.87; Cl98 5.50 6.34 18.07; Cl99 2.05 7.31 17.99", "saddle 2": "O73 2.76 8.64 15.11; Si75 1.78 7.43 15.51; O80 0.34 8.01 15.95; O89 1.57 6.38 14.31; F90 5.10 5.44 14.98; F94 6.65 2.85 15.91; Al96 4.67 4.52 16.27; Cl97 3.31 2.99 15.86; Cl98 5.51 4.83 18.14; Cl99 2.59 6.41 17.08", "the path's end": "O73 2.73 8.64 15.09; Si75 1.74 7.44 15.55; O80 0.31 8.07 15.96; O89 1.51 6.41 14.33; F90 7.67 5.39 15.56; F94 6.73 2.86 15.88; Al96 6.23 4.76 16.03; Cl97 4.69 4.88 14.58; Cl98 5.72 4.83 18.04; Cl99 2.50 6.48 17.14"}, "notes_on_the_results": {"doubts": ["This is one patch of 1.5 nm² of one glass, whose sites differ from each other and from other patches'. It has strained small rings, and hollows about 5 Å deep. Its highest filled level lies at its back."]}, "run_times": ["search for a molecule's low forms with the learned potential OrbMol-v2, 2 runs (4 atoms): 10 to 14 s each on 8 vCPUs (AMD EPYC).", "search for the step's paths with the learned potential PET-MAD and D3(BJ) (99 atoms): 5,500 s on 16 vCPUs (AMD EPYC).", "r²SCAN+rVV10 relaxation, with the learned potential PET-MAD choosing the steps, 9 runs (95 to 99 atoms): 51 to 102 s each on 16 vCPUs (AMD EPYC, Intel Xeon).", "r²SCAN+rVV10 single point, with a search for lower electronic states, 14 runs (95 to 99 atoms): 45 to 298 s each on 16 vCPUs (AMD EPYC, AMD EPYC 9755, Intel Xeon).", "r²SCAN+rVV10 relaxation of a molecule in the DFT code, with the learned potential PET-MAD choosing the steps, 3 runs (4 atoms): 24 to 30 s each on 8 vCPUs (Intel Xeon).", "r²SCAN+rVV10 single point of a molecule in the DFT code, with a search for lower electronic states, 5 runs (4 atoms): 20 to 39 s each on 8 vCPUs (AMD EPYC, Intel Xeon).", "r²SCAN+rVV10 search for saddles and their ends in the DFT code, with the learned potential PET-MAD choosing the steps (99 atoms): 970 s on 16 vCPUs (Intel Xeon).", "rev-vdW-DF2 single point of a molecule in the DFT code, with a search for lower electronic states, 4 runs (4 atoms): 22 to 26 s each on 8 vCPUs (AMD EPYC, Intel Xeon).", "RPBE single point of a molecule in the DFT code, with a search for lower electronic states, 4 runs (4 atoms): 10 to 16 s each on 8 vCPUs (AMD EPYC, AMD EPYC 9755).", "HSE06-D3(BJ) single point of a molecule in the DFT code, with a search for lower electronic states, 4 runs (4 atoms): 23 to 32 s each on 8 vCPUs (AMD EPYC, Intel Xeon).", "ωB97M-V single point of a molecule in the DFT code, with a search for lower electronic states, 4 runs (4 atoms): 54 to 145 s each on 8 vCPUs (AMD EPYC, Intel Xeon).", "rev-vdW-DF2 single point, with a search for lower electronic states, 3 runs (95 atoms): 32 to 65 s each on 16 vCPUs (AMD EPYC).", "RPBE single point, with a search for lower electronic states, 3 runs (95 atoms): 28 to 64 s each on 16 vCPUs (AMD EPYC, Intel Xeon).", "HSE06-D3(BJ) single point, with a search for lower electronic states, 2 runs (95 atoms): 13 s each on one H200.", "ωB97M-V single point, with a search for lower electronic states, 2 runs (95 atoms): 22 to 24 s each on one H200.", "rev-vdW-DF2 single points on 5 structures in the DFT code, with a search for lower electronic states (99 atoms): 717 s on 16 vCPUs (Intel Xeon).", "RPBE single points on 5 structures in the DFT code, with a search for lower electronic states (99 atoms): 129 s on 16 vCPUs (AMD EPYC).", "HSE06-D3(BJ) single points on 5 structures in the DFT code, with a search for lower electronic states (99 atoms): 83 s on one H100.", "ωB97M-V single points on 5 structures in the DFT code, with a search for lower electronic states (99 atoms): 122 s on one H100.", "r²SCAN+rVV10 force constants by finite differences in the DFT code, 6 runs (95 to 99 atoms): 213 to 914 s each on 16 vCPUs (AMD EPYC, AMD EPYC 9755, Intel Xeon).", "r²SCAN+rVV10 force constants by finite differences in the DFT code, 2 runs (4 atoms): 113 to 134 s each on 8 vCPUs (Intel Xeon).", "search for bound states with the learned potential PET-MAD and D3(BJ) (99 atoms): 274 s on 16 vCPUs (AMD EPYC).", "search for low forms with the learned potential PET-MAD and D3(BJ) (95 atoms): 920 s on 16 vCPUs (Intel Xeon).", "HSE06-D3(BJ) single point, with a search for lower electronic states (95 atoms): 477 s on 16 vCPUs (Intel Xeon).", "ωB97M-V single point, with a search for lower electronic states (95 atoms): 462 s on 16 vCPUs (AMD EPYC).", "r²SCAN+rVV10 relaxation of a molecule in the DFT code, with the learned potential OrbMol-v2 choosing the steps, 2 runs (4 atoms): 14 to 15 s each on 16 vCPUs (AMD EPYC).", "single points of a molecule or a capped cluster in HSE06-D3(BJ), ωB97M-V, r²SCAN+rVV10, in a triple-zeta basis, in the DFT code, 8 runs (4 to 17 atoms): 5 to 38 s each on 8 vCPUs (AMD EPYC, Intel Xeon).", "CCSD(T) of a molecule or a capped cluster in a triple-zeta basis, with MP2 in a quadruple-zeta one, in the DFT code, 2 runs (13 atoms): 22 to 48 s each on 16 vCPUs (Intel Xeon, Intel Xeon 6975P-C).", "CCSD(T) of a molecule or a capped cluster in a triple-zeta basis, with MP2 in a quadruple-zeta one, in the DFT code, 2 runs (4 atoms): 9 to 12 s each on 8 vCPUs (AMD EPYC 9755).", "CCSD(T) of a molecule or a capped cluster in a triple-zeta basis, with MP2 in a quadruple-zeta one, in the DFT code, 4 runs (17 atoms): 36 to 92 s each on 32 vCPUs (AMD EPYC, Intel Xeon)."]}